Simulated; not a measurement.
{"formula": "RbK2PdF5", "space_group": "P4/mbm", "property": "surface energy and band edges", "of": {"face": "(1 1 0)", "termination": "half a plane of Rb2F2, with K at 0.78 Å beneath it as cut"}, "method": {"name": "r²SCAN on a slab, with HSE06 for the band edges that are marked so", "program": "dft", "known_error": "In our tests on ten faces, ionisation energies were on average 0.4 eV off in HSE06 and 0.8 in r²SCAN, and up to 1.1 and 1.7 too low (MgO), and seven faces' affinities 0.3 and 0.4 eV off on average, and up to 0.9 and 1.2; the surface energy is untested."}, "notes": ["The band edges are the crystal's own, and leave out the face's states in the gap.", "The cut leaves half of one plane on each side, and a face that ends in a whole plane can have very different values.", "The cut breaks 12.7 K–F (2.59 to 2.65 Å) and 12.7 Rb–F (3.10 Å) bonds per nm², for the two new faces together.", "The slab is bare and stoichiometric. A learned potential (PET-OMat) chose its cut and starting positions, from which r²SCAN relaxed it, with its middle held. A reconstruction may have been missed.", "The remaining notes are on the crystal's structure and ground state.", "In our tests on compounds of Rh, Ir, Pd, Pt or Au with oxygen or a halogen, the gap in r²SCAN was typically 30 to 50% narrower than HSE06's, which may itself be too wide."], "values": {"surface_energy_J_per_m2": 0.39, "ionisation_energy_eV": 5.62, "electron_affinity_eV": 2.83, "ionisation_energy_hse06_eV": 6.75, "electron_affinity_hse06_eV": 2.05, "gap_at_face_eV": 2.4, "filled_surface_states_above_valence_top_eV": 0.27, "empty_surface_states_below_conduction_bottom_eV": 0.12, "tensile_surface_stress_averaged_over_directions_N_per_m": 0.2, "outer_atoms_move_out_from_slab_middle_A": {"Rb": -0.1, "F": 0.02}}, "structure": {"cell": {"a": 7.154, "c": 6.215}, "sites": [["Rb", "2a", 0, 0, 0], ["K", "4h", 0.1725, 0.6725, 0.5], ["Pd", "2d", 0, 0.5, 0], ["F", "2b", 0, 0, 0.5], ["F", "8k", 0.363, 0.863, 0.2224]], "relaxed_in": "r²SCAN", "starting_structure": "a calculated one from the Materials Project", "slab": {"atoms": 72, "thickness_A": 20.2, "surface_cell": {"a": 6.22, "b": 10.12, "gamma": 90.0}}}, "ground_state": {"method": "r²SCAN", "program": "dft", "energy_above_hull_meV_per_atom": 0, "magnetic_order": "none"}, "run_times": {"this_property": ["The learned potential PET-OMat, first guess at the structure, which DFT may not use (18 atoms): 10 s on 4 vCPUs (AMD EPYC).", "The learned potential PET-OMat, screening and relaxations of candidate slabs, 4 runs (at most 128 atoms): from 75 s (1 face) to 8.4 min (12 faces) on 16 vCPUs, summing to 16 min.", "r²SCAN relaxation in a fixed cell, 6 runs (cell with vacuum): from 37 s (54 atoms, 9 k-points, 4 steps) to 83 s (90 atoms, 6 k-points, 6 steps) on 16 vCPUs (Intel Xeon), summing to 5.5 min.", "r²SCAN single point, 6 runs: from 19 s (18 atoms, 48 k-points) to 74 s (54 atoms, 4 k-points, cell with vacuum) on 4 vCPUs (Intel Xeon), summing to 4.1 min.", "r²SCAN single point, 7 runs (cell with vacuum): from 26 s (54 atoms, 4 k-points) to 2.6 min (90 atoms, 9 k-points) on 16 vCPUs, summing to 6.9 min.", "r²SCAN single point with band energies, 3 runs (cell with vacuum): from 66 s (54 atoms, 12 k-points, bands at 16 k-points) to 2.7 min (90 atoms, 9 k-points, bands at 17 k-points) on 16 vCPUs, summing to 5.0 min.", "r²SCAN single point with band energies, 2 runs (18 atoms, 36 k-points, bands at 1 k-point): 13 s each on 4 vCPUs (Intel Xeon).", "HSE06 single point with band energies (18 atoms, 36 k-points, bands at 2 k-points): 21 s on 16 vCPUs (Intel Xeon).", "HSE06 single point, 3 runs (4 k-points, cell with vacuum): from 41 s (36 atoms) to 82 s (54 atoms) on 16 vCPUs (Intel Xeon), summing to 3.4 min.", "Together these used 10 vCPU-hours.", "These runs were for 3 cuts of its faces together."]}}